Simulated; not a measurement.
{"material": "amorphous SiO₂/largely crystalline HfO₂ with an oxide layer of 75% Sm and 25% Ti", "family": "dipole layers between amorphous silica and largely crystalline hafnia", "design": {"dopant": "Ti", "codopant": "Sm", "share": 75}, "added_cations_1e14_per_cm2": {"Sm": 5.44, "Ti": 1.81}, "method": "Learned potentials made this structure. NEP89 quenched the two films, and PET-MAD relaxed them, and then, with every mass set to 25 u, melted the middle of the stack at 5000 K, held it at 3200 K for 4.5 ps, cooled it to 1400 K in 9 ps and then to 100 K, and relaxed it. r²SCAN in our DFT code at 500 eV (PAW, Γ point, dipole correction) then relaxed it for up to 12 steps, towards 0.12 eV/Å. Atoms tagged 0 stayed where the potentials put them, and those tagged 2 moved as one body. The undoped stacks' and crystalline oxides' values were calculated beforehand in our DFT code, with the same PAW files. A threshold shift is the vacuum step of a blank, which is the same stack with a layer of HfO₂, less this stack's. The learned potential is poor for open 4f shells, so it melted Y in place of Sm, and only the DFT relaxation tells the two apart. There Sm is trivalent, with its 4f electrons held in the core, so their levels are left out of the gap.", "check_against_measurements": "This method missed its check: for six elements, differences between mean shifts were 0.32 V off, where 0.25 was allowed and predicting no change gives 0.44. That supports a large change's direction, and not its size. The other quantities are unchecked. No measured shift was compared for Sm. Measured with Ti alone, in other stacks: about +0.25 V for 1 nm of its oxide (Maeng et al., Applied Physics Letters 96, 082905, 2010).", "limits": "There is no silicon channel, gate metal or fixed charge, and the layer was put at the interface by hand. The potentials have no explicit long-range electrostatics. PET-MAD's energies favour large dipoles more than r²SCAN's do, so it probably exaggerates differences between layers. The slab's free faces can set its gap. The melt's height is fixed by an assumed volume for each oxide, which the added thickness mostly repeats.", "note": "This is one small glass. Its step scatters from glass to glass by 0.6 to 1.2 V, depending on the layer, so only the mean of many is a prediction. A state's shares are as our DFT code divides it among the atoms, and another division would give other shares.", "caution": "Some of these results are doubtful; see the notes after them.", "zero_of_the_shifts": "The blank only adds HfO₂ to HfO₂, which should shift nothing, yet its vacuum step lies 0.26 ± 0.05 V from that of the stack with no layer, for an unknown cause. So the zero of these shifts is unsure by about that much, and those from the blank were mostly more negative than the measured ones.", "threshold_shift_of_all_cells_V": {"mean": -0.375, "standard_error": 0.073, "cells": 128, "mean_from_the_stack_with_no_layer": -0.11}, "r2SCAN": {"vacuum_step_hafnia_less_silica_eV": -2.475, "slab_gap_eV": 3.429, "highest_filled_state_shares": {"O": 0.96, "Si": 0.02, "Hf": 0.0, "Sm": 0.01, "Ti": 0.0}, "lowest_empty_state_shares": {"O": 0.4, "Si": 0.0, "Hf": 0.6, "Sm": 0.0, "Ti": 0.0}, "threshold_shift_V": 0.857, "largest_force_left_eV_per_angstrom": 0.097, "dopants": {"Sm": {"effective_coordination_number": 5.34, "oxygen_bond_angstrom": 2.327, "share_of_its_oxygens_on_Si": 0.46, "share_of_its_oxygens_on_Hf": 0.61}, "Ti": {"effective_coordination_number": 3.82, "oxygen_bond_angstrom": 1.812, "share_of_its_oxygens_on_Si": 0.75, "share_of_its_oxygens_on_Hf": 0.12}}, "Si_O_Si_bridges": 39, "oxygens_on_one_Si": 18, "O_O_bonds": 0}, "structure_from_the_learned_potentials": {"cell_angstrom": [10.5, 10.5, 30.0], "elements": "O O O O O O Si Si O Si Si O Si Si O O O Si O O O O O Si O Si O O O O O O Si O O Si Si Si O Si O O O O Si O O O Si O O Si Si Si O Si O O O Si O Si O O O Si O O O Si O O O Hf O Hf O O Hf O O O O O Hf Hf O O O O O O Hf O Hf O O O O Hf O O O O O O Hf Hf Hf Hf O O Hf O O O Hf Hf O O O Hf O O O Hf Hf Hf O Hf O O O Hf Hf O O Hf O O O O O Hf O O Sm O O O Sm O Ti Sm Ti O O O Sm Sm O Sm O O O", "tags": "010010110101110000001111100001100101110110010101000011100010001111111111211221122212122212112112111122211112121122222122212122222121121112112111111111111111111111111", "positions_angstrom": [[6.141, 8.973, 7.764], [1.971, 5.201, 9.997], [9.391, 1.949, 9.524], [10.166, 5.298, 6.718], [1.104, 7.734, 10.285], [6.963, 2.756, 8.876], [8.33, 3.208, 9.694], [8.446, 3.263, 17.401], [1.742, 6.793, 5.946], [4.647, 8.722, 10.954], [8.683, 5.002, 7.324], [8.7, 0.239, 11.55], [8.549, 6.229, 11.581], [10.31, 1.272, 13.475], [5.403, 3.307, 6.918], [3.148, 7.397, 8.122], [1.824, 9.548, 8.447], [3.17, 6.574, 6.718], [3.683, 3.306, 8.896], [4.172, 9.455, 9.513], [5.403, 9.84, 11.836], [6.351, 1.848, 12.242], [9.068, 6.995, 15.608], [3.228, 4.169, 10.259], [3.748, 7.978, 12.158], [0.199, 6.823, 6.468], [8.494, 9.266, 7.04], [4.538, 7.1, 5.989], [6.724, 8.22, 5.468], [2.75, 3.022, 11.238], [0.788, 1.837, 12.309], [7.877, 6.436, 7.102], [0.592, 8.653, 9.034], [3.282, 6.104, 14.04], [10.077, 9.801, 9.517], [9.022, 0.416, 9.976], [4.335, 7.294, 13.567], [2.26, 2.448, 12.627], [7.638, 0.006, 9.278], [0.176, 6.726, 15.837], [6.955, 3.65, 13.942], [3.407, 5.007, 6.969], [8.854, 4.558, 8.897], [4.357, 8.352, 14.813], [5.357, 8.448, 6.407], [9.88, 5.875, 10.703], [4.016, 9.436, 6.749], [1.298, 6.001, 12.385], [8.147, 7.855, 6.258], [7.968, 3.675, 6.638], [6.979, 1.038, 6.931], [7.304, 10.127, 7.751], [1.898, 5.389, 13.726], [5.647, 5.888, 10.31], [8.152, 3.36, 11.304], [4.506, 4.257, 7.885], [0.11, 7.644, 7.87], [5.345, 5.358, 8.798], [8.618, 7.885, 11.743], [3.329, 9.028, 8.197], [9.567, 7.525, 5.49], [6.842, 2.643, 7.266], [7.186, 5.735, 10.793], [8.084, 1.722, 17.822], [3.339, 1.38, 13.143], [7.594, 2.774, 12.754], [4.448, 4.994, 11.021], [0.679, 1.548, 14.822], [5.468, 7.476, 10.354], [0.952, 6.197, 10.809], [7.784, 9.211, 14.256], [8.866, 1.986, 13.48], [10.282, 3.54, 24.53], [3.051, 0.977, 18.074], [3.491, 2.412, 16.616], [10.28, 10.23, 23.004], [5.03, 9.112, 22.717], [4.931, 4.24, 18.733], [4.827, 8.326, 20.629], [5.03, 6.39, 22.518], [5.031, 3.86, 22.708], [6.778, 3.541, 24.527], [3.027, 2.104, 19.906], [8.53, 9.115, 22.712], [5.052, 2.976, 20.22], [6.78, 4.979, 22.998], [10.283, 6.346, 24.47], [10.278, 1.097, 24.481], [3.311, 9.974, 16.767], [1.529, 9.11, 22.713], [8.592, 4.147, 18.853], [3.375, 4.446, 20.907], [1.529, 7.638, 24.101], [1.215, 1.479, 17.428], [3.503, 5.754, 19.106], [8.531, 3.865, 22.715], [6.508, 9.993, 16.928], [10.285, 2.189, 20.101], [8.684, 5.644, 13.044], [6.604, 0.085, 18.923], [5.038, 1.139, 22.52], [8.53, 6.392, 22.515], [3.277, 8.786, 24.532], [6.742, 9.336, 20.85], [3.346, 9.767, 20.996], [8.33, 6.759, 19.394], [4.748, 8.476, 16.741], [1.53, 2.391, 24.106], [8.693, 8.415, 20.521], [5.03, 7.639, 24.104], [10.213, 4.594, 20.936], [9.804, 3.506, 16.644], [10.282, 4.977, 22.998], [3.281, 6.343, 24.473], [1.535, 6.387, 22.515], [10.278, 8.787, 24.528], [3.28, 10.224, 23.003], [8.076, 8.833, 16.155], [6.779, 6.347, 24.472], [6.78, 8.788, 24.53], [8.531, 1.145, 22.52], [1.522, 3.302, 20.526], [1.532, 3.858, 22.711], [0.092, 7.423, 20.203], [3.281, 3.538, 24.528], [3.281, 4.976, 22.998], [8.529, 7.642, 24.1], [5.032, 2.393, 24.102], [3.283, 1.096, 24.473], [10.16, 5.761, 19.18], [1.526, 1.138, 22.523], [6.914, 1.753, 20.291], [5.034, 9.254, 18.878], [6.78, 10.23, 23.005], [8.434, 3.041, 20.672], [9.762, 9.803, 16.628], [5.143, 1.516, 18.508], [8.531, 2.392, 24.107], [6.627, 7.319, 16.71], [10.207, 9.832, 20.897], [6.785, 1.098, 24.48], [6.757, 4.245, 20.881], [2.943, 7.369, 20.181], [1.576, 8.86, 20.47], [5.785, 6.632, 13.467], [5.615, 0.831, 14.661], [7.308, 5.669, 14.601], [0.858, 5.4, 15.023], [1.595, 9.97, 18.893], [1.091, 7.928, 15.364], [5.634, 2.159, 16.288], [8.406, 9.552, 18.923], [5.126, 0.78, 12.986], [6.696, 5.718, 18.37], [8.752, 9.357, 12.737], [1.578, 4.657, 19.031], [10.315, 10.106, 13.528], [7.111, 4.0, 16.753], [1.357, 3.183, 16.039], [1.214, 9.989, 15.648], [0.266, 6.348, 17.414], [10.112, 0.498, 18.577], [2.111, 3.729, 13.71], [5.334, 6.612, 19.779], [3.901, 6.795, 17.465]]}, "structure_after_r2SCAN": {"cell_angstrom": [10.5, 10.5, 30.0], "elements": "O O O O O O Si Si O Si Si O Si Si O O O Si O O O O O Si O Si O O O O O O Si O O Si Si Si O Si O O O O Si O O O Si O O Si Si Si O Si O O O Si O Si O O O Si O O O Si O O O Hf O Hf O O Hf O O O O O Hf Hf O O O O O O Hf O Hf O O O O Hf O O O O O O Hf Hf Hf Hf O O Hf O O O Hf Hf O O O Hf O O O Hf Hf Hf O Hf O O O Hf Hf O O Hf O O O O O Hf O O Sm O O O Sm O Ti Sm Ti O O O Sm Sm O Sm O O O", "tags": "010010110101110000001111100001100101110110010101000011100010001111111111211221122212122212112112111122211112121122222122212122222121121112112111111111111111111111111", "positions_angstrom": [[6.141, 8.973, 7.764], [1.974, 5.181, 10.019], [9.391, 1.949, 9.524], [10.166, 5.298, 6.718], [1.122, 7.747, 10.273], [6.963, 2.756, 8.876], [8.325, 3.206, 9.684], [8.402, 3.434, 17.349], [1.742, 6.793, 5.946], [4.616, 8.715, 10.931], [8.683, 5.002, 7.324], [8.658, 0.267, 11.521], [8.564, 6.222, 11.552], [10.185, 1.405, 13.415], [5.403, 3.307, 6.918], [3.148, 7.397, 8.122], [1.824, 9.548, 8.447], [3.17, 6.574, 6.718], [3.683, 3.306, 8.896], [4.172, 9.455, 9.513], [5.372, 9.841, 11.802], [6.158, 1.938, 12.102], [9.08, 7.184, 15.485], [3.237, 4.152, 10.261], [3.667, 8.015, 12.114], [0.199, 6.823, 6.468], [8.494, 9.266, 7.04], [4.538, 7.1, 5.989], [6.724, 8.22, 5.468], [2.791, 2.978, 11.233], [0.616, 2.022, 12.227], [7.877, 6.436, 7.102], [0.592, 8.653, 9.034], [3.268, 6.134, 14.007], [10.077, 9.801, 9.517], [9.022, 0.42, 9.955], [4.273, 7.352, 13.514], [2.134, 2.491, 12.592], [7.638, 0.006, 9.278], [0.172, 6.887, 15.743], [6.78, 3.591, 13.943], [3.407, 5.007, 6.969], [8.854, 4.558, 8.897], [4.257, 8.42, 14.748], [5.357, 8.448, 6.407], [9.883, 5.883, 10.656], [4.016, 9.436, 6.749], [1.262, 6.117, 12.356], [8.147, 7.855, 6.258], [7.968, 3.675, 6.638], [6.979, 1.038, 6.931], [7.304, 10.127, 7.751], [1.861, 5.477, 13.665], [5.641, 5.882, 10.308], [8.083, 3.36, 11.288], [4.506, 4.257, 7.885], [0.11, 7.644, 7.87], [5.345, 5.358, 8.798], [8.642, 7.867, 11.787], [3.329, 9.028, 8.197], [9.567, 7.525, 5.49], [6.842, 2.643, 7.266], [7.189, 5.762, 10.772], [7.969, 1.891, 17.688], [3.091, 1.333, 13.181], [7.431, 2.774, 12.694], [4.457, 4.975, 11.029], [0.537, 1.759, 14.744], [5.434, 7.464, 10.357], [0.951, 6.213, 10.771], [7.774, 9.371, 14.196], [8.678, 1.976, 13.453], [10.231, 3.689, 24.444], [3.09, 1.107, 18.007], [3.568, 2.496, 16.537], [10.229, 10.38, 22.919], [4.98, 9.262, 22.632], [4.854, 4.348, 18.682], [4.784, 8.477, 20.542], [4.979, 6.54, 22.432], [4.98, 4.01, 22.622], [6.727, 3.69, 24.442], [2.979, 2.268, 19.839], [8.479, 9.265, 22.626], [5.023, 3.082, 20.139], [6.729, 5.128, 22.912], [10.232, 6.496, 24.384], [10.227, 1.246, 24.396], [3.403, 10.108, 16.717], [1.478, 9.26, 22.627], [8.518, 4.296, 18.798], [3.301, 4.623, 20.842], [1.478, 7.788, 24.016], [1.282, 1.568, 17.29], [3.462, 5.888, 19.056], [8.48, 4.015, 22.63], [6.491, 10.221, 16.802], [10.248, 2.383, 20.04], [8.686, 5.542, 12.982], [6.581, 0.224, 18.828], [4.987, 1.289, 22.435], [8.479, 6.542, 22.43], [3.226, 8.936, 24.446], [6.712, 9.514, 20.775], [3.311, 9.921, 20.915], [8.294, 6.903, 19.332], [4.782, 8.599, 16.634], [1.479, 2.541, 24.021], [8.656, 8.569, 20.414], [4.979, 7.789, 24.019], [10.189, 4.783, 20.854], [9.81, 3.626, 16.678], [10.231, 5.126, 22.913], [3.23, 6.493, 24.388], [1.484, 6.537, 22.43], [10.228, 8.937, 24.443], [3.229, 10.374, 22.918], [8.111, 9.012, 16.078], [6.728, 6.496, 24.387], [6.73, 8.938, 24.445], [8.48, 1.294, 22.435], [1.483, 3.472, 20.441], [1.481, 4.008, 22.626], [0.053, 7.585, 20.093], [3.23, 3.687, 24.443], [3.23, 5.126, 22.913], [8.478, 7.792, 24.014], [4.981, 2.542, 24.017], [3.232, 1.245, 24.387], [10.112, 5.921, 19.091], [1.475, 1.288, 22.438], [6.934, 1.881, 20.201], [5.069, 9.332, 18.776], [6.73, 10.38, 22.92], [8.39, 3.2, 20.605], [9.804, 9.954, 16.472], [5.107, 1.628, 18.524], [8.48, 2.542, 24.021], [6.647, 7.538, 16.59], [10.157, 9.988, 20.799], [6.734, 1.247, 24.395], [6.698, 4.37, 20.823], [2.889, 7.546, 20.043], [1.536, 9.018, 20.382], [5.735, 6.728, 13.383], [5.5, 0.753, 14.439], [7.266, 5.722, 14.566], [0.813, 5.539, 14.946], [1.623, 10.11, 18.814], [1.132, 8.046, 15.267], [5.756, 2.176, 16.053], [8.353, 9.628, 18.768], [4.94, 0.821, 12.813], [6.59, 5.904, 18.248], [8.771, 9.4, 12.701], [1.547, 4.802, 18.913], [10.316, 10.242, 13.441], [7.127, 4.188, 16.633], [1.415, 3.38, 15.994], [1.378, 10.171, 15.432], [0.224, 6.506, 17.324], [10.097, 0.664, 18.433], [2.063, 3.822, 13.623], [5.254, 6.712, 19.822], [4.065, 6.866, 17.416]]}, "notes_on_the_results": {"known_limit": "Where our DFT code holds a lanthanide's 4f shell in the core, it uses pslibrary's PAW files with an added f projector. That projector was set by agreement with VASP, so a repeat in VASP isn't wholly independent. "}, "run_times": ["melt and quench of 2 cells with the learned potential PET-MAD, 64 runs (165 atoms): 2,816 to 5,030 s each on 4 vCPUs (AMD EPYC, Intel Xeon).", "r²SCAN relaxation in our DFT code, 128 runs (165 atoms): 167 to 1,316 s each on 16 vCPUs (AMD EPYC, Intel Xeon).", "HSE06 single point in our DFT code, 4 runs (165 atoms): 504 to 948 s each on 16 vCPUs (AMD EPYC, Intel Xeon)."]}